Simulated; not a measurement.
{"formula": "Sc7Rh2Bi2", "space_group": "Imm2", "property": "plasma frequency and Fermi velocity", "method": {"name": "r²SCAN", "program": "The DFT code and BoltzTraP2 26.3.1", "known_error": "In our tests on 28 metals, its plasma frequencies missed the measured ones by 13% in the median and were mostly too high, most of all in the magnets Fe and FeSn, at 1.7 and 2.6 times the measured."}, "notes": ["BoltzTraP2 interpolated the bands from 216 irreducible k-points. The sums over the Fermi surface are at 300 K, without spin–orbit coupling. The plasma frequency is Drude's, unscreened. All electrons are taken to have one mean free path λ, which isn't calculated. Correlations that make electrons heavier are left out.", "These are the figures of the magnetic order that is given, and can change much with that order.", "The remaining notes are on the crystal's structure and ground state.", "r²SCAN can give a metal moments that are too large, or that the real one lacks, and can choose the wrong order."], "structure": {"cell": {"a": 3.583, "b": 15.276, "c": 9.189}, "sites": [["Sc", "2a", 0, 0, 0], ["Sc", "4d", 0, 0.1339, 0.4299], ["Sc", "4d", 0, 0.3177, 0.6356], ["Sc", "4d", 0, 0.3446, 0.2755], ["Rh", "4d", 0, 0.2384, 0.947], ["Bi", "2a", 0, 0, 0.6728], ["Bi", "2b", 0, 0.5, 0.768]], "relaxed_in": "r²SCAN", "starting_structure": "a calculated one from the Alexandria database"}, "values": {"plasma_frequency_eV": 2.05, "rms_fermi_velocity_1e5_m_per_s": 2.37, "resistivity_times_mean_free_path_1e-16_ohm_m2": 34.2, "lowest_plasma_frequency_eV": 0.7, "highest_plasma_frequency_eV": 3.27, "resistivity_times_mean_free_path_along_best_axis_1e-16_ohm_m2": 15.3, "resistivity_times_mean_free_path_along_worst_axis_1e-16_ohm_m2": 151}, "ground_state": {"method": "r²SCAN", "program": "dft", "energy_above_hull_meV_per_atom": 87, "magnetic_order": "antiferromagnetic"}, "notes_on_the_results": {"notes": ["The plasma frequency is 3.27 eV along a, 1.21 along c and 0.70 along b, with a root mean square of 2.05. On their own k-mesh, these sums have 0.66 states per eV and atom at the Fermi level.", "The resistivity times λ is 15.3 × 10⁻¹⁶ Ω m² along a, 64.3 along c and 151 along b, with a harmonic mean of 34.2."]}, "run_times": {"this_property": ["r²SCAN single point with band energies, 5 runs (22 atoms, 216 k-points, spin-polarised): from 94 s (bands at 42 k-points) to 16 min (bands at 320 k-points) on 16 vCPUs, summing to 30 min.", "BoltzTraP2, band interpolation and Boltzmann transport, 3 runs (22 atoms, 38 bands): from 5 s (42 irreducible k-points) to 5 s (216 irreducible k-points) on 4 vCPUs, summing to 15 s.", "Together these used 8.0 vCPU-hours."]}}